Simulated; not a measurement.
{"series": "Core levels after a step on several surfaces: BCl₃ binds at X–H and loses Cl as HCl", "what_changes": "the surface", "about": "These values are gathered from the members' own records, and the series may have further members that aren't given here. A pair of members is compared in the methods that have both. The methods disagree on it if two put it in opposite orders, each by more than any stated margin, and it's otherwise too close to tell if one is within that margin. Signs are counted likewise. A percentage is null where the mean size is within the margin. Agreement between methods doesn't show that they're right.", "quantities": [{"quantity": "B 1s binding energy from the clean face's vacuum level, in eV", "methods_and_checks": ["Plane-wave PAW DFT in VASP 6.6.1, as the difference of total energies with and without a core hole, corrected on a surface for the hole's periodic images. Each functional takes the same structure, which r²SCAN+rVV10 in our DFT code relaxed, mostly from a learned potential's proposal. Each element's binding energies are tied to one measured line, so the functionals' agreement on their size shows little, and it's their changes between members that test them. The runs have a frozen core, and on our test molecules r²SCAN's 2p shifts of Al, Si, P and S were on average 6 to 7% larger than all-electron PySCF's, by up to 0.6 eV, and some metals' were off by as large a share or more. A small shift whose initial- and final-state parts nearly cancel can be off by a larger one. A member with unlike atoms of an element gives the sort that its note names. Unless the quantity names an element, that atom can be of another element from one member to the next, as the one that binds comes first. Outside metals each face has its own zero, its vacuum level, so a change of binding energy between faces includes that of their potentials, and spectra wouldn't show it as it stands. Members can differ in their site and coverage, and their own records have the known errors."], "members": [{"member": "Ge(100)-(2×1), with one OH and one H on each dimer, and every OH on the same side of the row", "note": "1s of B in BCl2, bonded to 2 Cl, and to O of the surface; its own record has a doubt; its sort is unchecked against measurements. Its energy was slow to settle, probably as electrons drifted into a level that the hole pulls down, so every functional's value may include some or all of that transfer.", "r²SCAN": 197.27, "HSE06": 197.26, "PBEsol": 197.22}, {"member": "Si(100)-(2×1), with one H on each dimer atom", "note": "1s of B in BCl2, bonded to 2 Cl, and to Si of the surface; its own record has a doubt; its sort is unchecked against measurements. Its energy was slow to settle, probably as electrons drifted into a level that the hole pulls down, so every functional's value may include some or all of that transfer.", "r²SCAN": 195.83, "HSE06": 195.97, "PBEsol": 195.96}, {"member": "Si₀.₅Ge₀.₅(100)-(2×1), with one H on each dimer atom", "note": "1s of B in BCl2, bonded to 2 Cl, and to Si of the surface; its own record has a doubt; its sort is unchecked against measurements. Its energy was slow to settle, probably as electrons drifted into a level that the hole pulls down, so every functional's value may include some or all of that transfer.", "r²SCAN": 195.62, "HSE06": 195.76, "PBEsol": 195.77}, {"member": "amorphous SiO₂ with 4.1 OH per nm²", "note": "1s of B in BCl2, bonded to 2 Cl, and to O of the surface; its sort is unchecked against measurements", "r²SCAN": 199.4, "HSE06": 199.39, "PBEsol": 199.31}, {"member": "hydroxylated monoclinic ZrO₂(-111), with 4.5 bridging OH per nm²", "note": "1s of B in BCl2, bonded to 2 Cl, and to 2 O of the surface; its own record has a doubt; its sort is unchecked against measurements", "r²SCAN": 196.91, "HSE06": 196.88, "PBEsol": 196.94}, {"member": "hydroxylated wurtzite ZnO(10-10), with 3.0 terminal OH, 3.0 bridging OH and 3.0 H₂O per nm²", "note": "1s of B in BCl2, bonded to 2 Cl, and to 2 O of the surface; its own record has a doubt; its sort is unchecked against measurements", "r²SCAN": 197.64, "HSE06": 197.62, "PBEsol": 197.57}, {"member": "hydroxylated α-Al₂O₃(0001), with 15.3 bridging OH per nm²", "note": "1s of B in BCl2, bonded to 2 Cl, and to O of the surface; its own record has a doubt; its sort is unchecked against measurements. Its energy was slow to settle, probably as electrons drifted into a level that the hole pulls down, so every functional's value may include some or all of that transfer.", "r²SCAN": 197.56, "HSE06": 197.52, "PBEsol": 197.51}, {"member": "α-cristobalite SiO₂(101) with 4.9 single silanols per nm²", "note": "1s of B in BCl2, bonded to 2 Cl, and to O of the surface; its own record has a doubt; its sort is unchecked against measurements", "r²SCAN": 199.26, "HSE06": 199.24, "PBEsol": 199.18}, {"member": "β-Si₃N₄(0001) with 6.0 NH₂ and 6.0 NH per nm²", "note": "1s of B in BCl2, bonded to 2 Cl, and to N of the surface; its own record has a doubt; its sort is unchecked against measurements. Its energy was slow to settle, probably as electrons drifted into a level that the hole pulls down, so every functional's value may include some or all of that transfer.", "r²SCAN": 196.22, "HSE06": 196.2, "PBEsol": 196.2}], "agreement": {"margin": 0.1, "all methods": {"on_each_member's_sign": {"agree": 9, "disagree": 0}, "on_each_pair's_order": {"agree": 35, "disagree": 0, "too_close_to_tell": 1}}, "HSE06 against r²SCAN": {"on_each_member's_sign": {"agree": 9, "disagree": 0}, "on_each_pair's_order": {"agree": 35, "disagree": 0, "too_close_to_tell": 1}, "mean_difference": 0.0144, "mean_absolute_difference_as_percent_of_the_mean_size": 0.0, "mean_absolute_difference_in_changes_between_members_as_percent_of_their_mean_size": 4.4}, "PBEsol against r²SCAN": {"on_each_member's_sign": {"agree": 9, "disagree": 0}, "on_each_pair's_order": {"agree": 35, "disagree": 0, "too_close_to_tell": 1}, "mean_difference": -0.00556, "mean_absolute_difference_as_percent_of_the_mean_size": 0.0, "mean_absolute_difference_in_changes_between_members_as_percent_of_their_mean_size": 6.3}}}, {"quantity": "Cl 2p3/2 binding energy from the clean face's vacuum level, in eV", "methods_and_checks": ["Plane-wave PAW DFT in VASP 6.6.1, as the difference of total energies with and without a core hole, corrected on a surface for the hole's periodic images. Each functional takes the same structure, which r²SCAN+rVV10 in our DFT code relaxed, mostly from a learned potential's proposal. Each element's binding energies are tied to one measured line, so the functionals' agreement on their size shows little, and it's their changes between members that test them. The runs have a frozen core, and on our test molecules r²SCAN's 2p shifts of Al, Si, P and S were on average 6 to 7% larger than all-electron PySCF's, by up to 0.6 eV, and some metals' were off by as large a share or more. A small shift whose initial- and final-state parts nearly cancel can be off by a larger one. A member with unlike atoms of an element gives the sort that its note names. Unless the quantity names an element, that atom can be of another element from one member to the next, as the one that binds comes first. Outside metals each face has its own zero, its vacuum level, so a change of binding energy between faces includes that of their potentials, and spectra wouldn't show it as it stands. Members can differ in their site and coverage, and their own records have the known errors."], "members": [{"member": "Ge(100)-(2×1), with one OH and one H on each dimer, and every OH on the same side of the row", "note": "2p3/2 of Cl in BCl2, bonded to B; its sort is unchecked against measurements", "r²SCAN": 204.75, "HSE06": 204.77, "PBEsol": 204.7}, {"member": "Si(100)-(2×1), with one H on each dimer atom", "note": "2p3/2 of Cl in BCl2, bonded to B; its sort is unchecked against measurements", "r²SCAN": 204.71, "HSE06": 204.74, "PBEsol": 204.65}, {"member": "Si₀.₅Ge₀.₅(100)-(2×1), with one H on each dimer atom", "note": "2p3/2 of Cl in BCl2, bonded to B; its sort is unchecked against measurements", "r²SCAN": 204.61, "HSE06": 204.64, "PBEsol": 204.55}, {"member": "amorphous SiO₂ with 4.1 OH per nm²", "note": "2p3/2 of Cl in BCl2, bonded to B; its sort is unchecked against measurements", "r²SCAN": 206.13, "HSE06": 206.15, "PBEsol": 206.08}, {"member": "hydroxylated monoclinic ZrO₂(-111), with 4.5 bridging OH per nm²", "note": "2p3/2 of Cl in BCl2, bonded to B, and to Zr of the surface; its own record has a doubt; its sort is unchecked against measurements", "r²SCAN": 203.64, "HSE06": 203.66, "PBEsol": 203.7}, {"member": "hydroxylated wurtzite ZnO(10-10), with 3.0 terminal OH, 3.0 bridging OH and 3.0 H₂O per nm²", "note": "2p3/2 of Cl in BCl2, bonded to B; its own record has a doubt; its sort is unchecked against measurements", "r²SCAN": 203.7, "HSE06": 203.75, "PBEsol": 203.66}, {"member": "hydroxylated α-Al₂O₃(0001), with 15.3 bridging OH per nm²", "note": "2p3/2 of Cl in BCl2, bonded to B; its own record has a doubt; its sort is unchecked against measurements", "r²SCAN": 204.83, "HSE06": 204.81, "PBEsol": 204.81}, {"member": "α-cristobalite SiO₂(101) with 4.9 single silanols per nm²", "note": "2p3/2 of Cl in BCl2, bonded to B; its own record has a doubt; its sort is unchecked against measurements", "r²SCAN": 205.93, "HSE06": 205.94, "PBEsol": 205.88}, {"member": "β-Si₃N₄(0001) with 6.0 NH₂ and 6.0 NH per nm²", "note": "2p3/2 of Cl in BCl2, bonded to B; its sort is unchecked against measurements", "r²SCAN": 204.18, "HSE06": 204.18, "PBEsol": 204.14}], "agreement": {"margin": 0.1, "all methods": {"on_each_member's_sign": {"agree": 9, "disagree": 0}, "on_each_pair's_order": {"agree": 31, "disagree": 0, "too_close_to_tell": 5}}, "HSE06 against r²SCAN": {"on_each_member's_sign": {"agree": 9, "disagree": 0}, "on_each_pair's_order": {"agree": 31, "disagree": 0, "too_close_to_tell": 5}, "mean_difference": 0.0178, "mean_absolute_difference_as_percent_of_the_mean_size": 0.0, "mean_absolute_difference_in_changes_between_members_as_percent_of_their_mean_size": 2.3}, "PBEsol against r²SCAN": {"on_each_member's_sign": {"agree": 9, "disagree": 0}, "on_each_pair's_order": {"agree": 32, "disagree": 0, "too_close_to_tell": 4}, "mean_difference": -0.0344, "mean_absolute_difference_as_percent_of_the_mean_size": 0.0, "mean_absolute_difference_in_changes_between_members_as_percent_of_their_mean_size": 3.5}}}, {"quantity": "shift from the substrate's own line, of a surface atom that the species has changed, in eV", "methods_and_checks": ["Plane-wave PAW DFT in VASP 6.6.1, as the difference of total energies with and without a core hole, corrected on a surface for the hole's periodic images. Each functional takes the same structure, which r²SCAN+rVV10 in our DFT code relaxed, mostly from a learned potential's proposal. Each element's binding energies are tied to one measured line, so the functionals' agreement on their size shows little, and it's their changes between members that test them. The runs have a frozen core, and on our test molecules r²SCAN's 2p shifts of Al, Si, P and S were on average 6 to 7% larger than all-electron PySCF's, by up to 0.6 eV, and some metals' were off by as large a share or more. A small shift whose initial- and final-state parts nearly cancel can be off by a larger one. A member with unlike atoms of an element gives the sort that its note names. Unless the quantity names an element, that atom can be of another element from one member to the next, as the one that binds comes first. Outside metals each face has its own zero, its vacuum level, so a change of binding energy between faces includes that of their potentials, and spectra wouldn't show it as it stands. Members can differ in their site and coverage, and their own records have the known errors."], "members": [{"member": "Si(100)-(2×1), with one H on each dimer atom", "note": "2p3/2 of surface Si bonded to 3 Si, and to B of the species; its sort is unchecked against measurements", "r²SCAN": 0.06, "HSE06": 0.07, "PBEsol": 0.04}, {"member": "Si₀.₅Ge₀.₅(100)-(2×1), with one H on each dimer atom", "note": "2p3/2 of surface Si bonded to 3 Ge, and to B of the species; its sort is unchecked against measurements", "r²SCAN": -0.03, "HSE06": -0.01, "PBEsol": -0.04}, {"member": "TiN(111), with a full layer of NH in the places of the next N", "note": "1s of surface N bonded to 3 Ti, and to B of the species; its sort is unchecked against measurements", "r²SCAN": -0.44, "RPBE": -0.49, "PBEsol": -0.51}, {"member": "amorphous SiO₂ with 4.1 OH per nm²", "note": "1s of surface O bonded to Si, and to B of the species; its sort is unchecked against measurements", "r²SCAN": 0.69, "HSE06": 0.71, "PBEsol": 0.71}, {"member": "hydroxylated monoclinic ZrO₂(-111), with 4.5 bridging OH per nm²", "note": "3d5/2 of surface Zr bonded to 6 O, and to Cl of the species; its own record has a doubt; its sort is unchecked against measurements", "r²SCAN": 0.07, "HSE06": 0.07, "PBEsol": 0.07}, {"member": "hydroxylated wurtzite ZnO(10-10), with 3.0 terminal OH, 3.0 bridging OH and 3.0 H₂O per nm²", "note": "1s of surface O bonded to 3 Zn, and to B of the species; its own record has a doubt; its sort is unchecked against measurements", "r²SCAN": 1.29, "HSE06": 1.34, "PBEsol": 1.22}, {"member": "hydroxylated α-Al₂O₃(0001), with 15.3 bridging OH per nm²", "note": "1s of surface O bonded to Al, and to B of the species; its own record has a doubt; its sort is unchecked against measurements", "r²SCAN": 1.94, "HSE06": 1.94, "PBEsol": 1.9}, {"member": "α-cristobalite SiO₂(101) with 4.9 single silanols per nm²", "note": "1s of surface O bonded to Si, and to B of the species; its own record has a doubt; its sort is unchecked against measurements", "r²SCAN": 0.7, "HSE06": 0.7, "PBEsol": 0.7}, {"member": "β-Si₃N₄(0001) with 6.0 NH₂ and 6.0 NH per nm²", "note": "1s of surface N bonded to H and Si, and to B of the species; its sort is unchecked against measurements", "r²SCAN": 1.55, "HSE06": 1.56, "PBEsol": 1.47}], "agreement": {"margin": 0.1, "all methods": {"on_each_member's_sign": {"agree": 6, "disagree": 0, "too_close_to_tell": 3}, "on_each_pair's_order": {"agree": 32, "disagree": 0, "too_close_to_tell": 4}}, "PBEsol against r²SCAN": {"on_each_member's_sign": {"agree": 6, "disagree": 0, "too_close_to_tell": 3}, "on_each_pair's_order": {"agree": 32, "disagree": 0, "too_close_to_tell": 4}, "mean_difference": -0.03, "mean_absolute_difference_as_percent_of_the_mean_size": 4.6, "mean_absolute_difference_in_changes_between_members_as_percent_of_their_mean_size": 4.5}, "HSE06 against r²SCAN": {"on_each_member's_sign": {"agree": 5, "disagree": 0, "too_close_to_tell": 3}, "on_each_pair's_order": {"agree": 24, "disagree": 0, "too_close_to_tell": 4}, "mean_difference": 0.0138, "mean_absolute_difference_as_percent_of_the_mean_size": 1.7, "mean_absolute_difference_in_changes_between_members_as_percent_of_their_mean_size": 2.0}}}]}